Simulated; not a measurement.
{"formula": "BaSrTi2O6", "space_group": "Fm-3m", "property": "the band gap in LAK, TASK, mTASK or HLE17, semilocal stand-ins for a hybrid", "method": {"name": "a meta-GGA made for gaps, starting from the crystal as relaxed in r²SCAN", "program": "VASP 6.6.1", "settings": {"functional": "mTASK"}, "run_in": "mTASK", "in_general": "Each meta-GGA is self-consistent on the ground state's structure and magnetic order, without spin–orbit coupling. In our tests against measured gaps, mean errors for s–p semiconductors and wide-gap insulators were: TASK +0.1 and −0.5 eV, mTASK +0.4 and +0.5, LAK −0.2 and −2.4, HLE17 −0.3 and −1.7, and r²SCAN −0.6 and −2.5. All were low for oxides with empty d shells, and TASK averaged −0.7 in oxides and fluorides. VASP gives the levels, and our own scripts find the band edges. Any check in GPAW calls Libxc through a wrapper of our own for LAK and HLE17, and makes some of its PAW files afresh.", "caveats": ["The real crystal has Ba and Sr at random. This is an ordered cubic model of it, in which they alternate."]}, "values": {"band_gap_in_mTASK_in_eV": 2.83, "excess_of_the_least_direct_gap_over_the_band_gap_in_mTASK_in_eV": 0}, "structure": {"cell": {"a": 7.905}, "sites": [["Ba", "4a", 0, 0, 0], ["Sr", "4b", 0.5, 0.5, 0.5], ["Ti", "8c", 0.25, 0.25, 0.25], ["O", "24d", 0, 0.25, 0.25]], "relaxed_in": "r²SCAN", "starting_structure": "a guess, made by putting Sr on some of the Ba sites of a supercell of BaTiO3"}, "notes_on_the_results": {"notes": ["Band gap in mTASK, by VASP, on the structure that r²SCAN gave: 2.83 eV, direct, at Γ.", "Band gap in r²SCAN itself, by our DFT code in the ground state: 2.21 eV, direct, at Γ."]}, "run_times": {"this_calculation": ["VASP, mTASK ground state and band-edge search (10 atoms, 4×4×4 k-mesh): 2.8 min on 16 vCPUs (AMD EPYC)."]}}